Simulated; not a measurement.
{"material": "amorphous SiO₂/largely crystalline HfO₂ with an oxide layer of 75% Ti and 25% Mo", "family": "dipole layers between amorphous silica and largely crystalline hafnia", "design": {"dopant": "Ti", "codopant": "Mo", "share": 25}, "added_cations_1e14_per_cm2": {"Mo": 1.81, "Ti": 5.44}, "method": "Learned potentials made this structure. NEP89 quenched the two films, and PET-MAD relaxed them, and then, with every mass set to 25 u, melted the middle of the stack at 5000 K, held it at 3200 K for 4.5 ps, cooled it to 1400 K in 9 ps and then to 100 K, and relaxed it. r²SCAN at 500 eV (PAW, Γ point, dipole correction) then relaxed it for up to 12 steps, towards 0.12 eV/Å. Atoms tagged 0 stayed where the potentials put them, and those tagged 2 moved as one body. The undoped stacks' and crystalline oxides' values were calculated beforehand in the DFT code, with the same PAW files. A threshold shift is the vacuum step of a blank, which is the same stack with a layer of HfO₂, less this stack's.", "check_against_measurements": "This method missed its check: for six elements, differences between mean shifts were 0.32 V off, where 0.25 was allowed and predicting no change gives 0.44. That supports a large change's direction, and not its size. The other quantities are unchecked. No measured shift was compared for Mo. Measured with Ti alone, in other stacks: about +0.25 V for 1 nm of its oxide (Maeng et al., Applied Physics Letters 96, 082905, 2010).", "limits": "There is no silicon channel, gate metal or fixed charge, and the layer was put at the interface by hand. The potentials have no explicit long-range electrostatics. PET-MAD's energies favour large dipoles more than r²SCAN's do, so it probably exaggerates differences between layers. The slab's free faces can set its gap. The melt's height is fixed by an assumed volume for each oxide, which the added thickness mostly repeats.", "note": "This is one small glass. Its step scatters from glass to glass by 0.6 to 1.2 V, depending on the layer, so only the mean of many is a prediction. A state's shares are as the DFT code divides it among the atoms, and another division would give other shares.", "zero_of_the_shifts": "The blank only adds HfO₂ to HfO₂, which should shift nothing, yet its vacuum step lies 0.26 ± 0.05 V from that of the stack with no layer, for an unknown cause. So the zero of these shifts is unsure by about that much, and those from the blank were mostly more negative than the measured ones. This layer's mean shift is negative from the blank and positive from the stack with no layer, so the calculation doesn't show which way it moves a threshold.", "threshold_shift_of_all_cells_V": {"mean": -0.128, "standard_error": 0.061, "cells": 125, "mean_from_the_stack_with_no_layer": 0.131}, "r2SCAN": {"vacuum_step_hafnia_less_silica_eV": -2.483, "slab_gap_eV": 1.945, "highest_filled_state_shares": {"O": 0.95, "Si": 0.0, "Hf": 0.03, "Ti": 0.02, "Mo": 0.0}, "lowest_empty_state_shares": {"O": 0.37, "Si": 0.0, "Hf": 0.04, "Ti": 0.0, "Mo": 0.58}, "threshold_shift_V": 0.56, "largest_force_left_eV_per_angstrom": 0.085, "dopants": {"Mo": {"effective_coordination_number": 4.35, "oxygen_bond_angstrom": 1.817, "share_of_its_oxygens_on_Si": 0.0, "share_of_its_oxygens_on_Hf": 0.7}, "Ti": {"effective_coordination_number": 3.96, "oxygen_bond_angstrom": 1.824, "share_of_its_oxygens_on_Si": 0.33, "share_of_its_oxygens_on_Hf": 0.58}}, "Si_O_Si_bridges": 43, "oxygens_on_one_Si": 10, "O_O_bonds": 0}, "structure_from_the_learned_potentials": {"cell_angstrom": [10.5, 10.5, 29.0], "elements": "O O O O O Si O Si O O O O Si O Si O Si O Si O O O O Si O Si Si Si O Si O O O Si O Si Si O Si Si O O Si O O Si O Si O O O O O O O Si Si O O O O Si O O O O O O Si O O Si O O O O Hf O Hf Hf Hf Hf O O O O O O O Hf O O O O O O Hf O Hf Hf O O O O O O Hf O O O O Hf O Hf O O O Hf O Hf O O O O Hf O O O O O Hf Hf Hf O O Hf Hf O O Hf O Hf Hf Hf O Ti O Ti O O O O O O O O Mo O O O Ti O Ti Ti O Ti O Mo O O", "tags": "11101000101010011001111111101001000111111101001000110011101000000100001011211122222121222121112122121111212211212121222222112212221211111211211211111111111111111111111111", "positions_angstrom": [[4.65, 1.521, 10.254], [2.888, 7.826, 9.747], [5.017, 6.612, 10.593], [7.817, 4.798, 7.792], [7.737, 8.245, 14.845], [1.522, 1.25, 6.042], [5.402, 3.393, 7.536], [4.64, 0.647, 6.173], [3.278, 7.814, 15.086], [2.52, 8.545, 5.222], [3.818, 4.56, 9.533], [1.077, 5.396, 6.522], [4.476, 0.249, 9.258], [9.558, 6.74, 7.754], [8.636, 4.002, 6.636], [9.549, 0.815, 9.005], [5.195, 2.378, 11.556], [3.071, 0.876, 5.928], [10.462, 2.067, 8.395], [3.822, 8.342, 12.129], [0.283, 9.397, 10.597], [7.754, 6.777, 9.681], [1.052, 8.842, 13.078], [1.678, 5.494, 12.287], [8.767, 3.287, 11.167], [0.417, 8.205, 11.738], [4.273, 8.06, 10.617], [1.106, 8.886, 5.939], [8.723, 7.071, 17.524], [4.436, 5.568, 5.54], [0.708, 10.421, 5.479], [0.481, 2.857, 9.694], [4.964, 9.688, 5.539], [10.241, 6.297, 6.334], [1.336, 2.779, 5.436], [8.23, 2.033, 12.035], [4.433, 5.134, 10.904], [4.135, 2.341, 12.77], [4.563, 6.885, 15.357], [9.446, 10.33, 10.302], [3.232, 5.17, 11.974], [9.714, 5.12, 9.677], [2.011, 4.146, 6.068], [9.132, 0.744, 11.615], [1.316, 8.785, 7.566], [4.153, 4.334, 8.02], [0.655, 4.358, 11.779], [5.995, 3.208, 6.011], [0.04, 7.7, 5.556], [4.352, 5.691, 7.161], [8.207, 9.275, 10.187], [1.54, 0.483, 15.873], [7.597, 3.036, 5.905], [9.241, 5.176, 5.667], [2.928, 10.305, 9.001], [10.157, 3.906, 10.615], [8.066, 7.814, 10.899], [9.753, 3.099, 7.377], [7.02, 7.539, 12.078], [5.626, 4.54, 5.146], [3.855, 8.33, 7.46], [4.02, 8.399, 5.831], [4.667, 7.1, 5.095], [5.421, 1.825, 5.407], [1.115, 1.322, 7.587], [5.077, 9.351, 9.963], [2.792, 3.655, 7.422], [5.012, 0.698, 7.757], [2.661, 8.774, 8.483], [3.067, 4.83, 5.026], [5.478, 6.892, 14.041], [8.626, 5.834, 8.722], [6.672, 5.386, 17.991], [0.799, 8.068, 19.006], [2.197, 2.062, 23.972], [1.73, 5.977, 16.836], [2.228, 6.61, 18.615], [0.578, 8.391, 16.22], [7.447, 8.46, 23.545], [2.195, 5.874, 22.45], [0.446, 8.461, 23.548], [0.447, 3.21, 23.547], [7.447, 6.987, 22.157], [6.257, 3.069, 16.238], [0.446, 9.712, 21.963], [3.85, 2.867, 18.106], [0.447, 1.738, 22.158], [5.697, 7.315, 23.971], [0.447, 4.462, 21.965], [7.42, 4.249, 19.691], [9.194, 9.754, 23.919], [5.79, 5.751, 20.342], [2.228, 5.521, 20.318], [0.289, 5.641, 18.838], [9.195, 2.062, 23.971], [8.711, 5.954, 20.204], [3.947, 8.46, 23.548], [7.445, 1.737, 22.157], [5.406, 1.592, 17.263], [5.696, 5.874, 22.449], [9.276, 0.57, 20.217], [2.209, 0.028, 20.343], [3.782, 0.324, 18.268], [6.126, 10.464, 16.337], [2.196, 7.313, 23.974], [3.943, 5.556, 18.424], [5.695, 0.624, 22.447], [9.196, 7.313, 23.973], [5.588, 0.109, 20.322], [0.562, 0.384, 18.125], [3.944, 4.46, 21.966], [2.281, 1.798, 17.366], [7.446, 9.711, 21.962], [2.914, 1.746, 14.206], [3.944, 9.71, 21.964], [4.101, 5.345, 15.563], [2.194, 9.755, 23.922], [2.195, 0.625, 22.448], [0.446, 6.988, 22.158], [9.196, 0.625, 22.446], [5.696, 2.064, 23.972], [5.695, 4.506, 23.924], [5.844, 3.118, 19.827], [8.406, 3.709, 17.747], [7.446, 3.209, 23.548], [3.946, 1.738, 22.158], [0.723, 2.896, 18.212], [3.946, 6.986, 22.161], [7.444, 4.461, 21.964], [2.193, 4.504, 23.924], [7.453, 10.086, 19.756], [9.196, 5.874, 22.449], [5.453, 6.864, 18.691], [8.91, 9.768, 17.293], [3.744, 8.098, 19.188], [0.374, 9.85, 19.849], [4.019, 3.973, 19.812], [9.196, 4.503, 23.921], [6.66, 8.574, 18.681], [9.309, 1.941, 18.223], [5.697, 9.755, 23.921], [0.72, 3.899, 19.956], [7.138, 8.902, 16.594], [3.946, 3.209, 23.549], [2.08, 3.214, 15.752], [7.288, 4.468, 16.459], [6.661, 1.753, 11.852], [2.305, 5.002, 15.488], [9.76, 10.253, 14.628], [5.501, 3.979, 11.291], [9.247, 3.217, 19.997], [9.099, 8.578, 19.94], [9.657, 1.83, 16.23], [8.527, 2.319, 13.598], [1.575, 5.539, 13.9], [5.472, 7.449, 16.622], [9.56, 7.028, 19.0], [9.425, 7.569, 11.794], [2.372, 2.92, 20.297], [3.321, 10.401, 13.782], [7.234, 6.9, 13.81], [7.66, 5.403, 14.926], [2.826, 8.769, 13.558], [3.89, 9.906, 19.785], [7.357, 1.154, 18.484], [9.961, 1.636, 14.442], [0.99, 1.949, 13.601], [0.013, 9.971, 16.246], [1.315, 6.869, 11.524], [3.909, 1.531, 15.946]]}, "structure_after_r2SCAN": {"cell_angstrom": [10.5, 10.5, 29.0], "elements": "O O O O O Si O Si O O O O Si O Si O Si O Si O O O O Si O Si Si Si O Si O O O Si O Si Si O Si Si O O Si O O Si O Si O O O O O O O Si Si O O O O Si O O O O O O Si O O Si O O O O Hf O Hf Hf Hf Hf O O O O O O O Hf O O O O O O Hf O Hf Hf O O O O O O Hf O O O O Hf O Hf O O O Hf O Hf O O O O Hf O O O O O Hf Hf Hf O O Hf Hf O O Hf O Hf Hf Hf O Ti O Ti O O O O O O O O Mo O O O Ti O Ti Ti O Ti O Mo O O", "tags": "11101000101010011001111111101001000111111101001000110011101000000100001011211122222121222121112122121111212211212121222222112212221211111211211211111111111111111111111111", "positions_angstrom": [[4.615, 1.542, 10.254], [2.896, 7.836, 9.753], [4.949, 6.658, 10.784], [7.817, 4.798, 7.792], [7.753, 8.728, 14.865], [1.522, 1.25, 6.042], [5.402, 3.393, 7.536], [4.64, 0.647, 6.173], [3.221, 8.067, 15.132], [2.52, 8.545, 5.222], [3.842, 4.626, 9.529], [1.077, 5.396, 6.522], [4.467, 0.261, 9.255], [9.558, 6.74, 7.754], [8.636, 4.002, 6.636], [9.55, 0.834, 9.011], [5.187, 2.377, 11.553], [3.071, 0.876, 5.928], [10.462, 2.067, 8.395], [3.707, 8.544, 12.148], [0.29, 9.408, 10.6], [7.711, 6.75, 9.689], [0.904, 8.791, 13.108], [1.635, 5.535, 12.286], [8.759, 3.25, 11.087], [0.378, 8.186, 11.703], [4.228, 8.121, 10.678], [1.106, 8.886, 5.939], [8.644, 7.627, 17.633], [4.436, 5.568, 5.54], [0.708, 10.421, 5.479], [0.5, 2.874, 9.691], [4.964, 9.688, 5.539], [10.241, 6.297, 6.334], [1.336, 2.779, 5.436], [8.222, 2.022, 11.986], [4.395, 5.144, 10.943], [4.174, 2.321, 12.809], [4.598, 7.279, 15.422], [9.455, 10.333, 10.285], [3.161, 5.092, 11.982], [9.719, 5.14, 9.676], [2.011, 4.146, 6.068], [9.112, 0.715, 11.615], [1.316, 8.785, 7.566], [4.153, 4.334, 8.02], [0.562, 4.417, 11.828], [5.995, 3.208, 6.011], [0.04, 7.7, 5.556], [4.352, 5.691, 7.161], [8.237, 9.271, 10.1], [1.604, 1.02, 16.067], [7.597, 3.036, 5.905], [9.241, 5.176, 5.667], [2.922, 10.307, 9.003], [10.153, 3.916, 10.599], [8.039, 7.842, 10.851], [9.753, 3.099, 7.377], [7.007, 7.784, 12.077], [5.626, 4.54, 5.146], [3.855, 8.33, 7.46], [4.02, 8.399, 5.831], [4.667, 7.1, 5.095], [5.421, 1.825, 5.407], [1.115, 1.322, 7.587], [5.067, 9.374, 9.99], [2.792, 3.655, 7.422], [5.012, 0.698, 7.757], [2.661, 8.774, 8.483], [3.067, 4.83, 5.026], [5.503, 7.348, 14.103], [8.626, 5.834, 8.722], [6.613, 5.896, 18.099], [0.773, 8.59, 19.204], [2.162, 2.67, 24.053], [1.768, 6.382, 16.883], [2.19, 7.175, 18.621], [0.728, 8.925, 16.527], [7.411, 9.067, 23.626], [2.16, 6.481, 22.531], [0.411, 9.068, 23.629], [0.411, 3.817, 23.628], [7.411, 7.594, 22.238], [6.3, 3.549, 16.307], [0.41, 10.319, 22.044], [3.927, 3.394, 18.196], [0.412, 2.346, 22.238], [5.662, 7.922, 24.052], [0.412, 5.069, 22.046], [7.391, 4.824, 19.794], [9.159, 10.361, 23.999], [5.78, 6.381, 20.428], [2.164, 6.13, 20.372], [0.234, 6.208, 18.82], [9.16, 2.67, 24.052], [8.708, 6.527, 20.31], [3.912, 9.067, 23.629], [7.41, 2.344, 22.238], [5.433, 2.064, 17.29], [5.66, 6.481, 22.53], [9.236, 1.139, 20.304], [2.18, 0.6, 20.422], [3.762, 0.869, 18.34], [6.182, 10.932, 16.409], [2.16, 7.92, 24.054], [3.91, 6.119, 18.516], [5.66, 1.232, 22.528], [9.161, 7.92, 24.054], [5.549, 0.675, 20.398], [0.528, 0.953, 18.249], [3.909, 5.067, 22.047], [2.3, 2.386, 17.486], [7.41, 10.318, 22.042], [2.906, 1.993, 14.286], [3.909, 10.317, 22.045], [4.206, 5.724, 15.657], [2.158, 10.362, 24.002], [2.16, 1.232, 22.529], [0.411, 7.595, 22.239], [9.161, 1.232, 22.527], [5.661, 2.671, 24.053], [5.66, 5.113, 24.004], [5.826, 3.724, 20.048], [8.405, 4.276, 17.819], [7.411, 3.816, 23.629], [3.911, 2.345, 22.239], [0.702, 3.463, 18.291], [3.91, 7.593, 22.242], [7.408, 5.068, 22.045], [2.158, 5.112, 24.005], [7.406, 10.658, 19.818], [9.161, 6.481, 22.529], [5.424, 7.433, 18.754], [8.921, 10.293, 17.361], [3.705, 8.663, 19.225], [0.338, 10.41, 19.95], [4.004, 4.548, 19.89], [9.16, 5.11, 24.002], [6.62, 9.141, 18.743], [9.296, 2.51, 18.289], [5.661, 10.362, 24.002], [0.68, 4.51, 20.017], [7.192, 9.369, 16.638], [3.911, 3.816, 23.63], [2.135, 3.67, 15.854], [7.252, 4.994, 16.558], [6.655, 1.738, 11.807], [2.378, 5.427, 15.525], [9.95, 10.668, 14.744], [5.468, 3.988, 11.323], [9.225, 3.801, 20.08], [9.054, 9.154, 20.009], [9.637, 2.306, 16.3], [8.491, 2.42, 13.536], [1.582, 5.758, 13.892], [5.474, 7.933, 16.668], [9.53, 7.594, 19.095], [9.399, 7.526, 11.721], [2.336, 3.522, 20.352], [2.955, 10.605, 13.886], [7.259, 7.34, 13.867], [7.687, 5.886, 15.016], [2.672, 8.926, 13.571], [3.856, 10.459, 19.852], [7.328, 1.73, 18.563], [9.947, 2.059, 14.512], [0.993, 2.384, 13.729], [0.086, 10.487, 16.417], [1.32, 6.89, 11.467], [3.961, 1.989, 15.985]]}, "run_times": ["melt and quench of 2 cells with the learned potential PET-MAD, 64 runs (170 atoms): 2,052 to 5,872 s each on 4 vCPUs (AMD EPYC, Intel Xeon).", "r²SCAN relaxation, 127 runs (170 atoms): 117 to 719 s each on 16 vCPUs (AMD EPYC, Intel Xeon).", "HSE06 single point, 4 runs (170 atoms): 478 to 1,026 s each on 16 vCPUs (AMD EPYC, Intel Xeon)."]}